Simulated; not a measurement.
{"property": "how strain changes a hop's barrier", "host": "rutile GeO2", "formula": "GeO2", "defect": "an interstitial B", "symbol": "B_i", "method": "Plane-wave PAW DFT, in a supercell of 144 sites with one k-point away from Γ, Gaussian smearing of 0.01 eV and no symmetry, at 0 K and without vibrations, dispersion or spin–orbit coupling. The starts are the lowest form and the highest saddle of the lowest path for long-range travel that a search with elastic bands had found in r²SCAN, without strain and with an older build. r²SCAN relaxed the atoms to 0.005 eV/Å without strain, and to 0.01 at each strain of the series. The saddle, to twice those forces, came from a minimum-mode search that tested its curvature and order once but not its ends, and was mostly followed by relaxations across that mode and our own Newton steps along it. HSE06 and PBEsol each moved the atoms again, without strain. Each method has its own lattice and elastic constants, and its cutoff's middle is 570 eV in r²SCAN, 510 eV in HSE06 and 510 eV in PBEsol. Each relaxed cell was searched for lower electronic states. A strained one starts from the unstrained structure and magnetic order, so another form may come lower under strain. Dipoles come from the stress less the perfect supercell's, averaged over the defect's own symmetry. Charged formation energies have Kumagai and Oba's correction, with r²SCAN's static permittivity and its slope in the strain. Their dipoles take the band edge's own slope, in place of the program's estimated offset. A barrier is a plain difference of energies.", "known_error": "This kind missed its check against measurements. The main methods missed five measured migration volumes, all small, by 93% of their mean size on average. Only one was in a host with a gap, germanium, where r²SCAN has the right sign but over twice the size. No saddle's anisotropy was checked. A migration volume can depend on the supercell's size, mostly in oxides and Ge. In r²SCAN a larger supercell changed 13 of 77 migration volumes by over 10% and 0.5 Å³, with a median of 19% among those. Ten of them were among the 32 in oxides, and two among the five in Ge.", "definitions": "Strain and stress are positive in tension. The conventional cell's a lies along x and its b in the plane of x and y, and tensors are listed as xx, yy, zz, yz, xz and xy. The elastic dipole is minus the formation energy's slope in the strain, with the atoms' chemical potentials fixed. The relaxation volume is that energy's slope in the pressure, where 1 Å³ is 6.24 meV/GPa. It's the crystal's change of volume at a fixed number of sites. An atom's listed neighbours are only its nearest, and may leave out bonds that are over about a tenth longer. A charged defect's values depend on where its electrons go, and have the Fermi level tied to the valence band's top unless they name the conduction band. Where a strain splits either edge, dipoles and slopes take its mean. The barrier is the saddle's energy over the lowest form's, which needn't lie beside it, and leaves out the defect's formation. The migration dipole is the saddle's less the mean over the lowest form's orientations, and a positive migration volume means that pressure raises the barrier. Under biaxial strain the crystal is a film on the named plane with a free face, and under uniaxial stress a bar along the named direction with free sides, both by linear elasticity. Slopes are for the printed orientation under each equivalent plane or direction. The series takes at each sign the one that lowers the energy most, as if the defect could turn, and does so for the form and the saddle separately, so it gives the easiest copy of this hop, which needn't be enough for long-range travel. The barrier's slopes hold only while a strain splits the lowest form's orientations by less than kT.", "notes": ["This charge needn't be the stable one at a given Fermi level.", "Without strain, one such path runs only along one line, or any equivalent one, and the search found none as low that spreads further."], "host_crystal": {"space_group": "P4_2/mnm", "a_b_c_Å": {"r²SCAN": [4.412, 4.412, 2.87], "HSE06": [4.408, 4.408, 2.861], "PBEsol": [4.428, 4.428, 2.884]}, "volume_per_atom_Å3": {"r²SCAN": 9.31, "HSE06": 9.27, "PBEsol": 9.42}, "bulk_modulus_GPa": {"r²SCAN": 241, "HSE06": 244, "PBEsol": 220}, "elastic_constants_in_r²SCAN_GPa": {"C11": 324, "C12": 181, "C13": 177, "C33": 581, "C44": 157, "C66": 259}, "band_gap_eV": {"r²SCAN": 2.5, "HSE06": 3.85, "PBEsol": 1.58}, "gap_under_pressure_meV_per_GPa": {"r²SCAN": 51.4, "HSE06": 52.8, "PBEsol": 51.4}}, "lowest_form": {"charge": 3, "net_spin_μB": 0, "structure_in_r²SCAN": {"point_group_within_0.1_Å": "-4", "in_words": "One B lies between the sites, with 4 O at 1.48 to 1.49 Å.", "nearest_atoms_Å": ["B 0.00 0.00 0.00", "O -1.10 0.73 0.68", "O -0.73 -1.10 -0.68", "O 1.10 -0.73 0.68", "O 0.73 1.10 -0.68"]}, "Bader_charges_and_volumes_in_r²SCAN": "B +2.42 e and 1.2 Å³; the perfect host's Ge +2.61 e and 5.9 Å³; the perfect host's O -1.31 e and 11.0 Å³", "elastic_dipole_eV": {"r²SCAN": [13.4, 13.4, 15.4, 0.0, 0.0, 0.0], "HSE06": [13.4, 13.4, 15.4, 0.0, 0.0, 0.0], "PBEsol": [12.8, 12.8, 14.6, 0.0, 0.0, 0.0]}, "relaxation_volume_Å3": {"r²SCAN": 9.1, "HSE06": 9.0, "PBEsol": 9.5}, "relaxation_volume_with_the_Fermi_level_at_the_conduction_band_Å3": {"r²SCAN": 33.8, "HSE06": 34.3, "PBEsol": 34.2}}, "saddle": {"charge": 3, "net_spin_μB": 0, "structure_in_r²SCAN": {"point_group_within_0.1_Å": "1", "in_words": "One B lies between the sites, with 3 O at 1.41 to 1.43 Å. The host's other largest moves are Ge by 0.45 Å.", "nearest_atoms_Å": ["B 0.00 0.00 0.00", "O 0.32 1.36 0.22", "O -1.09 -0.88 0.24", "O 0.83 -0.56 -1.01", "Ge 2.26 0.23 0.31"]}, "Bader_charges_and_volumes_in_r²SCAN": "B +2.41 e and 1.3 Å³", "elastic_dipole_eV": {"r²SCAN": [20.3, 14.2, 12.3, 0.2, 0.5, -5.1], "HSE06": [20.4, 14.4, 12.4, 0.3, 0.5, -5.4], "PBEsol": [18.5, 13.5, 11.8, 0.3, 0.4, -4.6]}, "relaxation_volume_Å3": {"r²SCAN": 11.0, "HSE06": 11.0, "PBEsol": 11.2}, "relaxation_volume_with_the_Fermi_level_at_the_conduction_band_Å3": {"r²SCAN": 35.6, "HSE06": 36.3, "PBEsol": 35.9}}, "hop": {"largest_moves_between_its_ends": "Ge by (1.2, 0.2, -0.1) Å and B by (0.7, -0.3, 0.7) Å", "barrier_eV": {"r²SCAN": 1.05, "HSE06": 1.08, "PBEsol": 1.05}, "migration_dipole_eV": {"r²SCAN": [6.9, 0.8, -3.1, 0.2, 0.5, -5.1], "HSE06": [7.0, 1.0, -3.0, 0.3, 0.5, -5.4], "PBEsol": [5.7, 0.7, -2.8, 0.3, 0.4, -4.6]}, "migration_volume_Å3": {"r²SCAN": 1.9, "HSE06": 2.0, "PBEsol": 1.7}, "slopes_of_the_barrier": {"meV_per_%_of_biaxial_strain": {"(0 0 1)": {"r²SCAN": -96, "HSE06": -99, "PBEsol": -82}}, "meV_per_%_of_strain_under_uniaxial_stress": {"[1 0 0]": {"r²SCAN": -71, "HSE06": -71, "PBEsol": -58}, "[0 1 0]": {"r²SCAN": 20, "HSE06": 16, "PBEsol": 17}}}, "classical_rates_with_an_assumed_prefactor_of_1e13_per_s": {"at_400_°C": {"log10_of_hops_per_s": {"r²SCAN": 5.2, "HSE06": 4.9, "PBEsol": 5.2}, "factor_at_1_GPa_of_pressure": {"r²SCAN": 0.82, "HSE06": 0.81, "PBEsol": 0.83}, "range_of_the_methods_in_decades": 0.2}}}, "agreement_of_the_methods": "Each of the defect's volumes and slopes has 3 methods. Of the 8 that aren't close to zero, they agree on every sign, and their range is a median 10% of the largest size.", "series_in_r²SCAN": {"hydrostatic_pressure": {"volume_change_%": [-1.5, 0.0, 1.5], "pressure_GPa": [3.79, 0.0, -3.44], "lowest_form": {"mean_distance_from_B_to_its_4_nearest_O_Å": [1.481, 1.484, 1.487]}, "saddle": {"mean_distance_from_B_to_its_3_nearest_O_Å": [1.418, 1.419, 1.421]}, "barrier_eV": [1.088, 1.048, 1.005]}, "biaxial_strain_on_(0 0 1)": {"strain_%": [-2.0, -1.0, 0.0, 1.0, 2.0], "stress_GPa": [-8.91, -4.21, 0.0, 3.72, 6.98], "volume_change_per_unit_strain": 1.39, "lowest_form": {"mean_distance_from_B_to_its_4_nearest_O_Å": [1.474, 1.479, 1.484, 1.489, 1.494]}, "saddle": {"mean_distance_from_B_to_its_3_nearest_O_Å": [1.416, 1.418, 1.419, 1.42, 1.421]}, "barrier_eV": [1.22, 1.139, 1.048, 0.947, 0.838]}, "uniaxial_stress_along_[1 0 0]_unless_another_is_named": {"strain_%": [-1.0, 0.0, 1.0], "stress_GPa": [-2.09, 0.0, 2.06], "volume_change_per_unit_strain": 0.37, "lowest_form": {"mean_distance_from_B_to_its_4_nearest_O_Å": [1.483, 1.484, 1.485]}, "saddle": {"direction": ["[0 1 0]", null, "[1 0 0]"], "mean_distance_from_B_to_its_3_nearest_O_Å": [1.416, 1.419, 1.417]}, "barrier_eV": [1.028, 1.048, 0.975]}}, "run_times": ["r²SCAN relaxation and search for lower states of the perfect supercell, in the DFT code (144 atoms): 155 s on 8 vCPUs (Intel Xeon).", "r²SCAN relaxation and search for lower states, in the DFT code (145 atoms): 199 s on 8 vCPUs (AMD EPYC).", "r²SCAN relaxations and searches for lower states under strain of the perfect supercell, in the DFT code, 4 runs (144 atoms): 183 to 333 s each on 8 vCPUs (AMD EPYC).", "r²SCAN relaxations and searches for lower states under strain, in the DFT code (145 atoms): 1,005 s on 8 vCPUs (AMD EPYC).", "r²SCAN saddle search and search for lower states, in the DFT code (145 atoms): 956 s on 8 vCPUs (AMD EPYC).", "r²SCAN saddle searches and searches for lower states under strain, in the DFT code (145 atoms): 1,161 s on 8 vCPUs (AMD EPYC).", "HSE06 relaxation and search for lower states of the perfect supercell, in the DFT code (144 atoms): 21 s on one H200.", "HSE06 relaxation and search for lower states, in the DFT code (145 atoms): 33 s on one H200.", "HSE06 saddle search and search for lower states, in the DFT code (145 atoms): 29 s on one H200.", "PBEsol relaxation and search for lower states of the perfect supercell, in the DFT code (144 atoms): 51 s on 8 vCPUs (AMD EPYC).", "PBEsol relaxation and search for lower states, in the DFT code (145 atoms): 89 s on 8 vCPUs (AMD EPYC).", "PBEsol saddle search and search for lower states, in the DFT code (145 atoms): 111 s on 8 vCPUs (AMD EPYC)."]}